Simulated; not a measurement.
{"formula": "NbB", "space_group": "Cmcm", "property": "the elastic constants, and the bulk, shear and Young's moduli, in a hybrid", "method": {"name": "small strains in a hybrid, starting from the crystal as relaxed in r²SCAN0", "program": "dft", "run_in": "r²SCAN0", "as_run": ["The DFT code strained the relaxed crystal in r²SCAN0. Its stresses are corrected for a coarse k-mesh by runs of r²SCAN. r²SCAN has next to no gap there, so that correction is rough. With unscreened exchange a metal's shear constants may be further off."], "in_general": "The crystal is strained slightly along each independent direction, in the hybrid that relaxed it and its own magnetic order. Each cell's atoms are relaxed on a coarse k-mesh, and r²SCAN's change of stress on a fine one corrects for that, except in a magnetic or correlated insulator, or where a strain nearly closes r²SCAN's gap. The moduli are Hill's means at 0 K. The DFT code relaxes the crystal and each strained cell's atoms, and gives the stresses. Our own scripts combine them and fit the constants."}, "caution": "Some of these results are doubtful; see the notes after them.", "values": {"bulk_modulus_in_GPa": 292, "shear_modulus_in_GPa": 229, "Young's_modulus_in_GPa": 545}, "structure": {"cell": {"a": 3.277, "b": 8.699, "c": 3.157}, "sites": [["Nb", "4c", 0, 0.1451, 0.25], ["B", "4c", 0, 0.4409, 0.25]], "relaxed_in": "r²SCAN0", "starting_structure": "a measured one from the Crystallography Open Database"}, "notes_on_the_results": {"notes": ["The DFT code strained the relaxed crystal in r²SCAN0. Its stresses are corrected for a coarse k-mesh by runs of r²SCAN. r²SCAN has next to no gap there, so that correction is rough. With unscreened exchange a metal's shear constants may be further off.", "Elastic constants in GPa (atoms relaxed under strains of about 2%, x along a and y in the plane of a and b): C₁₁ = 544, C₁₂ = 145, C₁₃ = 177, C₂₂ = 593, C₂₃ = 127, C₃₃ = 595, C₄₄ = 217, C₅₅ = 277, C₆₆ = 233.", "A polycrystal, by Hill's mean: bulk modulus 292 GPa, shear modulus 229 GPa, Young's modulus 545 GPa, Poisson's ratio 0.19.", "With 768 k-points on the coarse mesh in place of 600, the bulk and shear moduli are 292 and 229 GPa, and single strains' stiffnesses move by up to 2%.", "Held at the hybrid's lattice and not its own, and with its atoms relaxed, r²SCAN gives a bulk modulus of 290 GPa and a shear modulus of 219 GPa."], "on_the_method": {"caveats": ["With 768 k-points on the coarse mesh in place of 600, the bulk and shear moduli are 292 and 229 GPa, and single strains' stiffnesses move by up to 2%."]}}, "run_times": {"this_calculation": ["r²SCAN relaxation in a fixed cell for the elastic constants, 7 runs (4 atoms, 11,132 k-points): from 45 s (4 steps) to 82 s (6 steps) on 16 vCPUs, summing to 7.6 min.", "r²SCAN0 relaxation in a fixed cell for the elastic constants, 6 runs (4 atoms, 600 k-points): from 1.8 min (4 steps) to 4.3 min (5 steps) on 16 vCPUs (AMD EPYC), summing to 19 min.", "r²SCAN single point for the elastic constants, 12 runs (4 atoms): from 3 s (600 k-points) to 12 s (768 k-points) on 4 vCPUs, summing to 53 s.", "r²SCAN single point for the elastic constants, 6 runs (4 atoms, 11,132 k-points): 9 to 17 s each on 16 vCPUs, summing to 76 s.", "r²SCAN0 single point for the elastic constants, 6 runs (4 atoms, 768 k-points): 53 s to 1.7 min each on 16 vCPUs, summing to 7.0 min.", "Together these used 9.3 vCPU-hours."]}}